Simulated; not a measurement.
{"formula": "Ag5In2Sn", "space_group": "I4/mmm", "property": "relaxed structure and formation energy", "method": {"name": "r²SCAN", "program": "dft", "known_error": "On alloys and other crystals with few anions or none in our tests, it missed measured formation enthalpies by 0.05 eV per atom and volumes by 1.5% on average. Its competing phases and elements may have used any of our builds. Put on one zero, their energies agreed within 0.13 meV per atom in nine of ten, but about one magnetic run in fifty ended in another state."}, "notes": ["A learned potential took the relaxation's first steps, and DFT finished it. No distortion of lower symmetry was looked for, except any that an order of spins or orbitals brings, so the crystal may be unstable against one.", "The values with spin–orbit coupling rest on a further run, with no atom moved. All the others leave it out.", "The hull is built from a list of measured and predicted phases of these elements, in the same method. Most of those were relaxed by a learned potential and then loosely by DFT, which in a few left the potential's cell as it was.", "In our tests the cohesive energies of 22 transition metals missed by 0.4 eV per atom on average, and a compound carries its elements' errors in proportion.", "The states at the Fermi level are averaged over about 0.1 eV.", "A label such as Ag1 counts that element's sites, in the structure's order.", "The formation energy is relative to fcc Ag, tetragonal In and grey Sn.", "Our list of phases has no other structure of this formula, so none was compared.", "r²SCAN puts grey tin, the reference for Sn, about 0.1 eV per atom too far below white tin, the metal (against the real difference in Mehl et al., arXiv:2010.07168). So a metal's formation energy can be about 0.1 eV too high for each Sn atom, as our fit to measured intermetallics also finds, with a wide scatter. That changes its energy above the hull only where elemental Sn is a competing phase."], "caution": "Some of these results are doubtful; see the notes after them.", "structure": {"cell": {"a": 7.221, "c": 6.074}, "sites": [["Ag", "2a", 0, 0, 0], ["Ag", "8f", 0.25, 0.25, 0.25], ["In", "4c", 0, 0.5, 0], ["Sn", "2b", 0, 0, 0.5]], "relaxed_in": "r²SCAN", "before_relaxation": {"source": "a calculated one from the Alexandria database", "space_group": "I4/mmm", "cell": {"a": 7.273, "c": 6.171}, "sites": [["Ag", "2a", 0, 0, 0], ["Ag", "8f", 0.25, 0.25, 0.25], ["In", "4c", 0, 0.5, 0], ["Sn", "2b", 0, 0, 0.5]]}}, "values": {"formation_energy_eV_per_atom": 0.048, "energy_above_hull_meV_per_atom": 96, "cohesive_energy_eV_per_atom": 2.75, "band_gap_eV": 0.0, "states_at_fermi_level_per_eV_per_atom": 0.29, "unenhanced_sommerfeld_coefficient_mJ_per_K2_per_mol_of_atoms": 0.69, "density_g_per_cm3": 9.31, "volume_Å3_per_atom": 19.79, "magnetic_order": "none", "formation_energy_with_spin_orbit_eV_per_atom": 0.049, "band_gap_with_spin_orbit_eV": 0.0, "states_at_fermi_level_with_spin_orbit_per_eV_per_atom": 0.3, "dimensions_of_bonding": 3, "is_polar": false, "nearest_neighbours_Å": {"Ag–Ag": 2.97, "Ag–In": 2.97, "Ag–Sn": 2.97}, "neighbours": {"Ag1": "8 Ag at 2.97 Å and 2 Sn at 3.04 Å", "Ag2": "4 Ag (2 at 2.97 and 2 at 3.04 Å), 4 In at 2.97 Å and 2 Sn at 2.97 Å", "In": "8 Ag at 2.97 Å and 2 In at 3.04 Å", "Sn": "10 Ag (8 at 2.97 and 2 at 3.04 Å)"}, "shortest_distances_of_other_pairs_Å": {"In–Sn": 3.61}, "lowest_mixture_of_other_formulas": [{"formula": "Ag3In", "space_group": "Pmmn", "share_of_atoms": 0.8, "formation_energy_eV_per_atom": -0.054, "structure_is_by_analogy": true}, {"formula": "Sn", "share_of_atoms": 0.125}, {"formula": "AgIn2", "space_group": "Fm-3m", "share_of_atoms": 0.075, "formation_energy_eV_per_atom": -0.066, "structure_is_by_analogy": true}], "energy_above_that_mixture_meV_per_atom": 96}, "notes_on_the_results": {"notes": ["In a separate calculation of its elastic constants at 0 K, a strain lowered the structure's energy, so it came out mechanically unstable. These values are for it undistorted.", "The AgIn₂ in the mixture lies 19 meV per atom below a measured form, which is in space group I4/mcm (COD 1509415).", "No lower state came from starting with parallel spins."]}, "run_times": {"relaxation_and_ground_state": ["The learned potential PET-MAD, first guess at the structure, which DFT may not use (8 atoms): 15 s on 4 vCPUs (Intel Xeon).", "r²SCAN single point, 5 runs (8 atoms): from 7 s (192 k-points, light settings) to 15 s (576 k-points) on 4 vCPUs (AMD EPYC), summing to 51 s.", "r²SCAN relaxation (8 atoms, 256 k-points, 5 steps): 19 s on 4 vCPUs (AMD EPYC).", "r²SCAN single point with band energies (8 atoms, 7×7×7 k-mesh, bands at 146 k-points): 21 s on 4 vCPUs (AMD EPYC).", "r²SCAN single point with density of states (8 atoms, 5×5×5 k-mesh, 10×10×10 k-mesh for the density of states): 17 s on 4 vCPUs (AMD EPYC).", "r²SCAN+SOC single point with density of states (8 atoms, 5×5×5 k-mesh, 10×10×10 k-mesh for the density of states): 17 s on 16 vCPUs (AMD EPYC).", "Together these used 13 vCPU-minutes."]}}